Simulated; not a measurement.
{"formula": "V6Mn5Ir", "space_group": "Immm", "property": "Bader charges", "method": {"name": "r²SCAN, with Bader's analysis of the density", "program": "our DFT code", "known_error": "In our tests on over 100 crystals, our DFT code's and VASP's mean charges of an element differed by 0.01 e in the median, and by about 0.3 e at most, in perchlorates, where our DFT code's match a calculation with all the electrons."}, "notes": ["Sites are numbered by element in the order of the structure's list, and are given only where an element's atoms differ by 0.05 e or more.", "A Bader charge is not an oxidation state: in a salt it's usually smaller, and in an alloy it also counts how the atoms share the space.", "Our own script averages the atoms' charges, and gives any maximum of the density on a bond between two like atoms of a non-metal or metalloid to those atoms.", "Electrons between the atoms, as in an electride, count as an atom's unless the density has a maximum there.", "The values leave out spin–orbit coupling.", "The remaining notes are on the crystal's structure and ground state.", "r²SCAN can give a metal moments that are too large, or that the real one lacks, and can choose the wrong order.", "r²SCAN's large moments on V made several metals' volumes over 5% too large in our tests."], "structure": {"cell": {"a": 4.251, "b": 6.004, "c": 12.742}, "sites": [["V", "4g", 0, 0.2476, 0], ["V", "8l", 0, 0.2509, 0.333], ["Mn", "2b", 0, 0.5, 0.5], ["Mn", "4i", 0, 0, 0.167], ["Mn", "4j", 0.5, 0, 0.3333], ["Ir", "2c", 0.5, 0.5, 0]], "relaxed_in": "r²SCAN", "starting_structure": "a calculated one from the Alexandria database"}, "values": {"mean_charges_e": {"V": 0.71, "Mn": -0.44, "Ir": -2.07}, "charges_of_unlike_sites_e": {"V1": 0.78, "V2": 0.68, "Mn1": -0.38, "Mn2": -0.55, "Mn3": -0.37}, "mean_basin_volumes_Å3": {"V": 11.3, "Mn": 14.6, "Ir": 22.2}}, "ground_state": {"method": "r²SCAN", "program": "our DFT code", "energy_above_hull_meV_per_atom": 33, "magnetic_order": "ferrimagnetic"}, "run_times": {"this_property": ["Our DFT code, r²SCAN single point with Bader charges (12 atoms, 540 k-points, spin-polarised): 43 s on 16 vCPUs (AMD EPYC)."]}}